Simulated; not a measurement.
{"formula": "Ba3Zn5In2O11", "space_group": "F-43m", "property": "vacancy", "of": {"defect": "O vacancy", "site": ["O", "4b", 0.5, 0.5, 0.5], "charge": 0}, "method": {"name": "r²SCAN supercell, relaxed in a fixed cell", "program": "dft", "known_error": "In 25 pure metals the vacancy's energy was 0.3 eV from the measured one on average and up to 1.1 eV off, and O's in twelve oxides 0.8 eV and up to 1.9; no alloy or metallic compound was checked, and of magnetic compounds only two oxides, whose O vacancies were 0.3 and 0.9 eV too high."}, "notes": ["It is in a supercell of 84 atoms that repeats every 9.4 Å.", "In the compound the chemical potential of O is at most its element's, and wherever it is lower, the vacancy costs less by as much.", "Only the neutral defect was calculated, though in a crystal with a gap a charged one may cost less.", "An element's sites are numbered in the order in which the structure lists them.", "The remaining notes are on the crystal's structure and ground state.", "The gap of an oxide of Zn, Cd, In or tetravalent Sn in r²SCAN is often half the real one."], "values": {"formation_energy_with_its_atom_put_in_its_element_eV": 3.09, "the_same_with_no_atom_moved_eV": 4.28, "element_as": "O₂ molecules", "change_of_net_moment_muB": 0.0}, "structure": {"cell": {"a": 13.357}, "sites": [["Ba", "24f", 0.2061, 0, 0], ["Zn", "16e", 0.4169, 0.4169, 0.4169], ["Zn", "24g", 0.0818, 0.25, 0.25], ["In", "16e", 0.6651, 0.6651, 0.6651], ["O", "4a", 0, 0, 0], ["O", "4b", 0.5, 0.5, 0.5], ["O", "16e", 0.1584, 0.1584, 0.1584], ["O", "16e", 0.8315, 0.8315, 0.8315], ["O", "48h", 0.1656, 0.1656, 0.5024]], "relaxed_in": "r²SCAN", "starting_structure": "a measured one from the Crystallography Open Database"}, "ground_state": {"method": "r²SCAN", "program": "dft", "energy_above_hull_meV_per_atom": 0, "magnetic_order": "none"}, "notes_on_the_results": {"notes": ["Of the sites that DFT relaxed, the cheapest is O2.", "Relaxing moves the nearest atoms: 4 Zn by 0.30 Å inwards. The distances that shorten by 0.4 Å or more, to under 3.6 Å, are 6 Zn–Zn from 3.14 to 2.65 Å.", "The crystal's gap in r²SCAN is 2.29 eV, and the vacancy leaves no level deep in it, and no free electrons or holes. Its filled levels lie up to about 0.2 eV above the valence band, so any electrons that it frees lie there or lower.", "A learned potential (PET-OMat) gave DFT its first guess, and found no other low minimum by pushing the atoms around this vacancy. From the undistorted crystal, DFT reached the same energy. Further sites were relaxed only with that potential, which puts O3, O5, O4 and O1 higher, though it can misrank them."]}, "run_times": {"this_property": ["The learned potential PET-OMat, relaxations of a supercell with a vacancy (83 atoms, 5 defect positions): 44 s on 16 vCPUs (AMD EPYC).", "r²SCAN relaxation in a fixed cell, 3 runs (4 k-points): from 22 s (84 atoms, 5 steps) to 62 s (83 atoms, 6 steps) on 16 vCPUs (Intel Xeon), summing to 1.8 min.", "r²SCAN single point, 5 runs (83 atoms): from 29 s to 76 s (both of those: 4 k-points, spin-polarised) on 16 vCPUs (Intel Xeon), summing to 4.1 min.", "r²SCAN single point, 3 runs: from 9 s (42 atoms, 2×2×2 k-mesh) to 55 s (42 atoms, 36 k-points) on 4 vCPUs, summing to 1.9 min.", "Together these used 1.9 vCPU-hours.", "Its runs, timed or not, include those on the perfect crystal, but not any shared ones behind its element's energy."]}}